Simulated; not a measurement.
{"formula": "Ga5P3Se3", "space_group": "Pmm2", "property": "point defect", "of": {"defect": "Mg on Ga's site", "site": ["Ga", "2g", 0, 0.3365, 0.0084]}, "method": {"name": "r²SCAN supercell at one k-point, searched from several starting structures in PBEsol, corrected for its size, and set against HSE06's band edges", "program": "VASP 6.6.1, with our DFT code for the band edges and the permittivity, and pydefect 0.10.1 for the correction", "known_error": "Twenty-four acceptors' levels were 0.26 eV from measured ones on average, and mostly too deep, and localised holes were up to 0.8 eV too deep; formation energies were 0.5 eV off for Schottky and Frenkel pairs, nearly all in halides, and a like calculation of neutral oxygen vacancies was 0.8 eV off."}, "notes": ["Only the nearest neighbours are listed, so longer bonds may be left out."], "values": {"host_band_gap_eV": 1.59, "stable_charges": [0, -1], "further_charges_may_be_stable": true, "transition_levels": [{"charges": "0/-1", "above_valence_band_eV": 0.54, "below_conduction_band_eV": 1.05, "kind": "hole localised at the defect"}], "formation_energy_with_fermi_level_at_valence_band_top_eV": {"+1": 0.99, "0": 0.83, "-1": 1.38}, "formation_energy_with_fermi_level_in_mid_gap_eV": 0.58, "growth_for_these_energies": {"favours_the_defect": "most", "chemical_potentials_from_elements_at_0_K_eV": {"Mg": -2.58, "Ga": -1.05}, "in_equilibrium_with": ["the phases into which the crystal would decompose, in its place", "elemental P", "solid GaP from the Materials Project", "solid Ga₂Se₃ from the Materials Project", "solid MgGa₂Se₄ (structure by analogy)"]}, "unpaired_electrons": {"0": 1, "-1": 0}, "capture_of_a_carrier": {"charge_before": 0, "captures": "electron", "zero_phonon_line_eV": 1.05, "relaxation_energy_eV": 0.35, "mean_phonon_energy_meV": 22, "huang_rhys_factor": 15.7, "classical_barrier_to_nonradiative_capture_eV": 0.35, "emission_peak_if_radiative_eV": 0.7, "emission_width_at_300_K_eV": 0.33}}, "structure": {"cell": {"a": 3.86, "b": 11.578, "c": 5.509}, "sites": [["Ga", "1a", 0, 0, 0], ["Ga", "2g", 0, 0.3365, 0.0084], ["Ga", "2h", 0.5, 0.1632, 0.4969], ["P", "1c", 0.5, 0, 0.7516], ["P", "2g", 0, 0.1667, 0.2493], ["Se", "1b", 0, 0.5, 0.2591], ["Se", "2h", 0.5, 0.3412, 0.7306]], "relaxed_in": "r²SCAN", "starting_structure": "a calculated one, made by putting other elements into a structure from the Materials Project or the Crystallography Open Database and relaxing it with the learned potential PET-OMat"}, "ground_state": {"method": "r²SCAN", "program": "our DFT code", "energy_above_hull_meV_per_atom": 6, "magnetic_order": "none"}, "notes_on_the_results": {"notes": ["Charges from +1 to −1 were calculated, in a supercell of 55 atoms whose images lie 9.5 Å apart. There, at one mean-value k-point, away from Γ, VASP relaxed eleven defect structures with PBEsol, and then, with r²SCAN, the best at each charge that the defect held. A relaxation stops, often at its first step in the second functional, once it is predicted to gain under 4 meV more in the first or 8 meV in the second, and that gain is counted. One that runs out of steps may have up to 50 meV left. The size correction (after Kumagai and Oba) uses a static permittivity of 10.4 to 11.9 by axis. Of three sites it is on the one that is lowest at a charge of −1, by 0.27 and 0.47 eV in PBEsol. Its other charges were started only there, and on another site its levels may differ.", "Aligned by the mean electrostatic potential, HSE06's valence-band top lies 0.30 eV below r²SCAN's, and its conduction-band bottom 0.23 eV above r²SCAN's, whose gap is 1.06 eV with the supercell's settings. Unless it is said below, a deep level stays put while those edges move, so its depth changes by that edge's shift.", "At the level (0/−1) the hole is localised on a pair of Se that were 3.88 Å apart. Its energy is taken from the orbital that it empties, in the distorted cell with that orbital filled, since r²SCAN would spread it out, and moves with the valence-band top from r²SCAN to HSE06. It isn't known whether the defect can turn positive, since no starting structure put a second hole into the first one's distortion.", "At a charge of −1, it has 3 Se at 2.45 to 2.57 Å and 1 P at 2.53 Å, where Ga had 3 Se at 2.34 to 2.46 Å and 1 P at 2.37 Å. At a charge of 0 the defect has the localised hole. It is shared by two Se, which close from 3.88 to 3.43 Å and hold 47% and 24% of its orbital.", "At a charge of +1 it or the atoms near it can rearrange, but the best such structure that was found misses being stable by 0.16 eV where it comes nearest: it has 1 P at 2.51 Å and 3 Se at 2.54 to 2.62 Å, where Ga had 3 Se at 2.34 to 2.46 Å and 1 P at 2.37 Å, and 2 Se atoms have moved 0.6 to 0.8 Å off their sites, and two Se have formed a bond of 2.48 Å.", "These energies put the crystal 6 meV per atom above its competing phases of other formulas, which is within the functional's error, so it is taken as level with them, which narrows the chemical potentials' range or fixes them.", "At a charge of 0 the defect can capture an electron from the conduction-band bottom, which frees 1.05 eV. The atoms then move, by 4.5 amu^½ Å in mass-weighted distance, and give 0.35 eV to phonons, so the emission peaks at 0.70 eV. Of that relaxation, 0.06 eV is the correction for the cell's size, mostly for the ions' polarisation beyond it. The motion and its forces are only those within the cell. By the forces that set off that motion, the phonons' mean energy is 22 meV, and so the Huang–Rhys factor is 16. That makes the band 0.21 eV wide at half its height in the cold, and 0.33 eV at 300 K. The two states' parabolas cross 0.35 eV up, which is the classical barrier to capture without light. Any error in HSE06's gap passes into these energies. Stiff modes rule the phonons' mean energy, so the Huang–Rhys factor is a lower bound. In our tests in GaN, this method's emission peaks were 0.15 to 0.9 eV too low.", "With the Fermi level less than 0.22 eV below the conduction-band bottom its energy is below zero, so it would form until it had pushed the Fermi level back.", "The remaining notes are on the crystal's structure and ground state.", "At its size, the gap in r²SCAN is typically 20 to 40% too narrow, by our tests, and can be under half the real one."]}, "run_times": {"this_property": ["Our DFT code, r²SCAN single point (11 atoms, 32 k-points): 10 s on 4 vCPUs (AMD EPYC).", "Our DFT code, HSE06 single point with band energies (11 atoms, 64 k-points, bands at 4 k-points): 1.8 min on 16 vCPUs (AMD EPYC).", "Our DFT code, r²SCAN single point with band energies (11 atoms, 72 k-points, bands at 4 k-points): 13 s on 4 vCPUs (AMD EPYC).", "Our DFT code, r²SCAN DFPT Γ-point phonons, permittivity and Born charges with their ground state (11 atoms, 100 k-points, 384-point k-mesh for the density and further k-points of its own for the field's response): 87 s on 16 vCPUs (AMD EPYC).", "pydefect, finite-size charge corrections, 13 runs: 2 to 4 s each on 4 vCPUs (AMD EPYC), summing to 29 s.", "Its runs, timed or not, include those on the perfect crystal, and any on an element, but not those behind its hull of competing phases."]}}